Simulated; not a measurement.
{"subject": "A step of wet etching: the Si–H bond of SiH(GeH₃)₂–H, attacked in water by HF, with 3 further water molecules", "context": "The cluster is a free molecule that stands for one site of SiGe, with no lattice to hold it. The etchant is met in dilute HF. Clusters and etchants are crossed systematically, so this needn't be a workable etch, and one step's rate isn't a film's etch rate.", "cluster_smiles": "[GeH3][SiH:1]([GeH3])[H:2]", "etchant_smiles": "[FH:3]", "numbered_atoms": "1 is the centre, 2 leaves it, and 3 or an atom like it attacks. Protons on N, O, S and halogens are free to move, so the names are of the starting forms.", "total_charge": 0, "method": {"search": "A learned potential (OrbMol-v2), with a correction for the solvent that we fitted to DFT, searched at random for the complexes, intermediates and saddles, with protons passing directly or by way of the other molecules. It kept only paths on which the named etchant breaks the named bond, though a water may bind the centre too, and which leave the cluster's other bonds whole. So an attack by another of the molecules, on another bond or on a capping group may be faster. Most of that search ran on a quicker network that we taught to copy the potential, which then refined the lowest. All structures are closed shells, so no path by way of radicals, or of the solid's own electrons and holes, was searched.", "structures_and_vibrations": "B3LYP-D4 in PySCF, in a C-PCM continuum of water with SMD's radii (but at least 2 Å for metals), then converged the lowest candidates, followed each saddle downhill to both its ends by relaxations in short steps, and gave the vibrations, by differences of its forces. Its basis is def2-SVP on H to F, and def2-TZVP on heavier atoms without the main groups' f functions, with diffuse functions on N, chalcogens and halogens. Every structure, vibration and energy here is from DFT or beyond. ", "energies": "Final energies are single points by PySCF, in the def2-TZVPD basis with density fitting, in SMD's continuum of water at 25 °C, with SMD18's radii for Br and I and at least 2 Å for each metal. Elements past Kr have def2's scalar-relativistic core potentials, and there is no other relativity, no spin–orbit coupling and no counterpoise correction. The second continuum is C-PCM, with 1.2 times the van der Waals radii (1.32 Å for H, and at least 2.4 Å for metals) and no surface tensions. The values in a vacuum are on the same structures. There most ions with two or more negative charges don't bind their last electrons, which only the basis holds in. CCSD(T) is a composite estimate of its basis limit in a vacuum, with ωB97M-V's solvation energy added: Hartree–Fock in quadruple zeta, MP2's correlation extrapolated from triple and quadruple zeta (both by PySCF), and Psi4's DLPNO-CCSD(T) less its local MP2 in triple zeta, with its normal cut-offs, but for a tight one on pairs and looser ones on triples. The bases are jun-cc-pV(n+d)Z for H, B to F and Al to Cl, cc-pwCVnZ for the d block, and aug-cc-pwCVnZ less its highest diffuse shell for the heavier p block, with core potentials from Cu on. The d block's outer cores and the heavier p block's d shells are correlated, and other cores are frozen. On 14 small reactions of ours, the local approximation was 0.014 eV (0.6% of their mean size) from canonical CCSD(T) on average, and at most 0.04 eV (3%), and bound every complex a little too weakly. ωB97M-V was repeated in def2-QZVPPD, as a check of the basis. Psi4 repeated ωB97M-V as a second code, with PCMSolver's IEF-PCM on the same spheres, in the median of five tilings. It began from PySCF's orbitals in a small basis, and took from PySCF SMD's surface tensions and any core potentials' integrals.", "charges_and_bond_orders": "Charges, Wiberg's bond orders (both in intrinsic atomic orbitals) and frontier levels are ωB97M-V's in SMD. Atoms are numbered by their lines in that point's own structure, and angles are in degrees.", "free_energies": "A free energy adds to each method's energy the zero-point and thermal terms of a rigid rotor and harmonic oscillator, with Grimme's free-rotor entropy for soft modes, at 1 mol/L. Each state is the lowest arrangement that was found for it, with no symmetry number or entropy of conformers, so values are for one bond. Changes of conformer and of hydrogen bonds, the moves of protons away from an intermediate's centre or within the reactants' and products' complexes, and a metal's uptake of water are all taken to be fast.", "barriers_and_rates": "The barrier is the largest rise in free energy along the path, from the separate reactants, their complex, or any intermediate that is reached before that rise's top. B3LYP-D4, with estimated thermal terms, judges which minima off the path are so reached. But where such a minimum seemed deep enough to raise the barrier, and its way in lay within about 30 kJ/mol of that top, ωB97M-V at 25 °C settles it for all methods. Every method's barrier is along the path that is lowest by ωB97M-V, which needn't be its own lowest. Rates are Eyring's, with no tunnelling or recrossing. The continuum is that of pure water at 25 °C at every temperature, which is a rough stand-in for a hot or concentrated bath, and its own entropy is counted in the energy. Bringing molecules together costs a gas's entropy here, so a barrier from the separate reactants probably grows too fast with temperature, by roughly 15 kJ/mol in 100 K, and these rates give no reliable activation energy."}, "known_errors": "These calculations missed their check against measurements, in every method. On 31 measured rates of molecules in water, ωB97M-V's barriers are 13 kJ/mol (17%) off on average, which is over a hundredfold in rate. It orders 49 of 53 clearly different pairs of molecules' rates rightly, but its differences are about as far off as the measured ones are large. Against 19 etch rates of Si, Ge and their compounds, each taken as one site's barrier, it's 27 kJ/mol (30%) off, and orders only 16 of 21 clear pairs rightly, so it doesn't predict selectivities. Its 22 activation energies are 30 kJ/mol (51%) too low on average. No molecule tested an oxidation, fluoride's attack on Si, or any bond of Si or Ge but Si–O, and nothing tested HfO₂, ZrO₂, a low-k film or any III–V compound but AlN. For Si–Si and Si–H bonds, ωB97M-V's barriers are 4 kJ/mol (5%) off on average against five etch rates of silicon, in baths with no oxidant. In our own tests, three new searches in place of the one, with an earlier and less thorough way of following them up, moved 102 barriers by 4 kJ/mol (6%) on average, 13 of them by over 10, and by at most 26. Converging and vibrating the structures again in a triple-zeta basis on every atom moved 21 smaller cases' barriers by 1.2 kJ/mol (1.4%) on average, and by at most 4. The forces leave out the grid's response. Adding it, on a finer grid, moved 34 structures' free energies by 0.3 kJ/mol on average (0.4% of a typical barrier), and by at most 3.", "separate_reactants": {"about": "The zero of every level is the cluster alone at 1 mol/L, and the etchant together with its waters at 1 mol/L, each in the continuum.", "cluster": {"centre": "Si2", "centre's_charge": 0.28, "centre's_neighbours": [{"atoms": "Si2–H7", "group": "H, which leaves", "length_ang": 1.488, "bond_order": 0.96, "charge": -0.12}, {"atoms": "Si2–Ge1", "group": "GeH₃", "length_ang": 2.391, "bond_order": 1.0, "charge": 0.23, "angle_from_the_leaving_atom": 110}, {"atoms": "Si2–Ge3", "group": "GeH₃", "length_ang": 2.39, "bond_order": 1.0, "charge": 0.23, "angle_from_the_leaving_atom": 110}, {"atoms": "Si2–H8", "group": "H", "length_ang": 1.488, "bond_order": 0.96, "charge": -0.12, "angle_from_the_leaving_atom": 108}], "highest_filled_eV": -9.557, "lowest_empty_eV": 1.316}, "etchant_with_its_waters": {"molecules": "HF + 3 H₂O", "highest_filled_eV": -11.694}}, "mechanism": "associative: the centre takes a new group, and the bond breaks afterwards", "lowest_path_found": [{"point": "the reactants' complex", "molecules": "Ge₂SiH₈ + HF + 3 H₂O", "free_energy_at_25_C_kJ_per_mol": {"ωB97M-V": 28.5, "PBE0-D3(BJ)": 27.2, "r²SCAN-D4": 28.6, "LC-ωPBE-D3(BJ)": 26.9, "ωB97M-V in C-PCM": 45.6}, "energy_without_thermal_terms_by_ωB97M-V_kJ_per_mol": -23.4, "centre": "Si2", "centre's_charge": 0.28, "centre's_neighbours": [{"atoms": "Si2–H4", "group": "H, which leaves", "length_ang": 1.485, "bond_order": 0.96, "charge": -0.12}, {"atoms": "Si2–Ge1", "group": "GeH₃", "length_ang": 2.391, "bond_order": 1.0, "charge": 0.23, "angle_from_the_leaving_atom": 110}, {"atoms": "Si2–Ge3", "group": "GeH₃", "length_ang": 2.393, "bond_order": 1.0, "charge": 0.23, "angle_from_the_leaving_atom": 110}, {"atoms": "Si2–H12", "group": "H", "length_ang": 1.488, "bond_order": 0.96, "charge": -0.11, "angle_from_the_leaving_atom": 108}]}, {"point": "saddle 1", "what": "Between the two ends of its descents, Si2–F5 forms, H19 moves from O8 to O7 and H21 moves from F5 to O8.", "unstable_mode_per_cm": "434i", "that_mode_mostly_changes": ["O8–H19", "O7–H19"], "free_energy_at_25_C_kJ_per_mol": {"ωB97M-V": 72.1, "PBE0-D3(BJ)": 71.2, "r²SCAN-D4": 66.3, "LC-ωPBE-D3(BJ)": 75.4, "ωB97M-V in C-PCM": 86.8}, "energy_without_thermal_terms_by_ωB97M-V_kJ_per_mol": 27.9, "note": "By ωB97M-V, with the thermal terms, it lies under a neighbouring minimum, and so is no barrier from that side.", "centre": "Si2", "centre's_charge": 0.57, "centre's_neighbours": [{"atoms": "Si2–H4", "group": "H, which leaves", "length_ang": 1.488, "bond_order": 0.91, "charge": -0.17}, {"atoms": "Si2–Ge1", "group": "GeH₃", "length_ang": 2.395, "bond_order": 0.96, "charge": 0.17, "angle_from_the_leaving_atom": 121}, {"atoms": "Si2–Ge3", "group": "GeH₃", "length_ang": 2.514, "bond_order": 0.79, "charge": 0.03, "angle_from_the_leaving_atom": 91}, {"atoms": "Si2–F5", "group": "F", "length_ang": 1.919, "bond_order": 0.27, "charge": -0.66, "hydrogen_bonds_accepted": 1, "angle_from_the_leaving_atom": 86}, {"atoms": "Si2–H12", "group": "H", "length_ang": 1.486, "bond_order": 0.92, "charge": -0.15, "angle_from_the_leaving_atom": 119}], "other_changing_bonds": [{"atoms": "F5–H21", "length_ang": 1.516, "bond_order": 0.16}, {"atoms": "O7–H19", "length_ang": 1.185, "bond_order": 0.44}, {"atoms": "O8–H19", "length_ang": 1.233, "bond_order": 0.4}], "other_imaginary_modes_counted_as_real_per_cm": ["9i"]}, {"point": "intermediate 1", "what": "an adduct", "molecules": "Ge₂SiH₈F⁻ + H₃O⁺ + 2 H₂O", "free_energy_at_25_C_kJ_per_mol": {"ωB97M-V": 75.4, "PBE0-D3(BJ)": 75.7, "r²SCAN-D4": 71.2, "LC-ωPBE-D3(BJ)": 80.8, "ωB97M-V in C-PCM": 92.2}, "energy_without_thermal_terms_by_ωB97M-V_kJ_per_mol": 25.8, "centre": "Si2", "centre's_charge": 0.6, "centre's_neighbours": [{"atoms": "Si2–H4", "group": "H, which leaves", "length_ang": 1.487, "bond_order": 0.91, "charge": -0.16}, {"atoms": "Si2–Ge1", "group": "GeH₃", "length_ang": 2.396, "bond_order": 0.95, "charge": 0.16, "angle_from_the_leaving_atom": 119}, {"atoms": "Si2–Ge3", "group": "GeH₃", "length_ang": 2.535, "bond_order": 0.77, "charge": 0.01, "angle_from_the_leaving_atom": 93}, {"atoms": "Si2–F5", "group": "F", "length_ang": 1.869, "bond_order": 0.3, "charge": -0.66, "hydrogen_bonds_accepted": 1, "angle_from_the_leaving_atom": 88}, {"atoms": "Si2–H12", "group": "H", "length_ang": 1.489, "bond_order": 0.9, "charge": -0.17, "angle_from_the_leaving_atom": 119}], "imaginary_modes_counted_as_real_per_cm": ["49i"]}, {"point": "saddle 2", "what": "Between the two ends of its descents, Si2–H4 breaks and H18 moves from O6 to H4.", "unstable_mode_per_cm": "964i", "that_mode_mostly_changes": ["H4–H18", "O6–H18"], "free_energy_at_25_C_kJ_per_mol": {"ωB97M-V": 86.8, "PBE0-D3(BJ)": 79.8, "r²SCAN-D4": 72.7, "LC-ωPBE-D3(BJ)": 88.7, "ωB97M-V in C-PCM": 99.4}, "energy_without_thermal_terms_by_ωB97M-V_kJ_per_mol": 48.4, "centre": "Si2", "centre's_charge": 0.67, "centre's_neighbours": [{"atoms": "Si2–H4", "group": "H, which leaves", "length_ang": 1.779, "bond_order": 0.4, "charge": -0.29}, {"atoms": "Si2–Ge1", "group": "GeH₃", "length_ang": 2.395, "bond_order": 0.95, "charge": 0.2, "angle_from_the_leaving_atom": 85}, {"atoms": "Si2–Ge3", "group": "GeH₃", "length_ang": 2.394, "bond_order": 0.95, "charge": 0.19, "angle_from_the_leaving_atom": 85}, {"atoms": "Si2–F5", "group": "F", "length_ang": 1.733, "bond_order": 0.42, "charge": -0.67, "hydrogen_bonds_accepted": 0, "angle_from_the_leaving_atom": 177}, {"atoms": "Si2–H12", "group": "H", "length_ang": 1.487, "bond_order": 0.91, "charge": -0.16, "angle_from_the_leaving_atom": 82}], "other_changing_bonds": [{"atoms": "H4–H18", "length_ang": 1.047, "bond_order": 0.35}, {"atoms": "O6–H18", "length_ang": 1.18, "bond_order": 0.46}]}, {"point": "the products' complex", "molecules": "Ge₂SiH₇F + H₂ + 3 H₂O", "free_energy_at_25_C_kJ_per_mol": {"ωB97M-V": -36.2, "PBE0-D3(BJ)": -18.0, "r²SCAN-D4": -26.8, "LC-ωPBE-D3(BJ)": -29.1, "ωB97M-V in C-PCM": -31.9}, "energy_without_thermal_terms_by_ωB97M-V_kJ_per_mol": -59.2, "centre": "Si2", "centre's_charge": 0.79, "centre's_neighbours": [{"atoms": "Si2–H4", "group": "H₂, which leaves", "length_ang": 3.589, "bond_order": 0, "charge": 0.01}, {"atoms": "Si2–Ge1", "group": "GeH₃", "length_ang": 2.393, "bond_order": 0.97, "charge": 0.21}, {"atoms": "Si2–Ge3", "group": "GeH₃", "length_ang": 2.393, "bond_order": 0.97, "charge": 0.21}, {"atoms": "Si2–F5", "group": "F", "length_ang": 1.667, "bond_order": 0.55, "charge": -0.62, "hydrogen_bonds_accepted": 0}, {"atoms": "Si2–H12", "group": "H", "length_ang": 1.481, "bond_order": 0.92, "charge": -0.15}]}], "barrier": {"at_25_C_kJ_per_mol": {"ωB97M-V": 86.8, "PBE0-D3(BJ)": 79.8, "r²SCAN-D4": 72.7, "LC-ωPBE-D3(BJ)": 88.7, "ωB97M-V in C-PCM": 99.4}, "range_over_the_methods_kJ_per_mol": 26.7, "that_range_as_percent_of_ωB97M-V's_barrier": 31, "by_ωB97M-V_it_runs": "from the separate reactants to saddle 2", "its_parts_by_ωB97M-V_kJ_per_mol": {"energy_in_a_vacuum": 80.9, "the_continuum": -32.5, "zero_point_energy": -7.9, "thermal_enthalpy": 3.1, "minus_T_times_entropy": 43.1}, "the_same_rise_by_the_structures'_B3LYP-D4_kJ_per_mol": 98.7, "the_same_rise_in_repeats_kJ_per_mol": {"ωB97M-V/def2-QZVPPD": 88.8, "ωB97M-V by Psi4": 86.6}}, "rates": [{"celsius": 25, "barrier_by_ωB97M-V_kJ_per_mol": 86.8, "log10_of_the_rate_per_second_with_1_mol_per_L_of_etchant": {"ωB97M-V": -2.4, "PBE0-D3(BJ)": -1.2, "r²SCAN-D4": 0.1, "LC-ωPBE-D3(BJ)": -2.8, "ωB97M-V in C-PCM": -4.6}, "log10_of_the_dilute_rate_constant_from_the_separate_reactants_by_ωB97M-V_L_per_mol_s": -2.4}, {"celsius": 80, "barrier_by_ωB97M-V_kJ_per_mol": 95.5, "log10_of_the_rate_per_second_with_1_mol_per_L_of_etchant": {"ωB97M-V": -1.3, "PBE0-D3(BJ)": -0.2, "r²SCAN-D4": 0.8, "LC-ωPBE-D3(BJ)": -1.5, "ωB97M-V in C-PCM": -3.1}}], "another_path": {"mechanism": "direct: no adduct of the new group was found to lie on the path", "points": ["the reactants' complex", {"point": "saddle 3", "what": "Between the two ends of its descents, Si2–F5 forms, Si2–H4 breaks, H16 moves from F5 to O8, H18 moves from O6 to H4, H19 moves from O7 to O6 and H22 moves from O8 to O7.", "unstable_mode_per_cm": "901i", "that_mode_mostly_changes": ["H4–H18", "O6–H18"], "free_energy_at_25_C_kJ_per_mol": {"ωB97M-V": 93.5, "PBE0-D3(BJ)": 90.5, "r²SCAN-D4": 79.9, "LC-ωPBE-D3(BJ)": 94.6, "ωB97M-V in C-PCM": 98.6}, "energy_without_thermal_terms_by_ωB97M-V_kJ_per_mol": 48.6, "centre": "Si2", "centre's_charge": 0.61, "centre's_neighbours": [{"atoms": "Si2–H4", "group": "H, which leaves", "length_ang": 1.727, "bond_order": 0.45, "charge": -0.28}, {"atoms": "Si2–Ge1", "group": "GeH₃", "length_ang": 2.388, "bond_order": 0.96, "charge": 0.21, "angle_from_the_leaving_atom": 85}, {"atoms": "Si2–Ge3", "group": "GeH₃", "length_ang": 2.396, "bond_order": 0.96, "charge": 0.19, "angle_from_the_leaving_atom": 85}, {"atoms": "Si2–F5", "group": "F", "length_ang": 1.771, "bond_order": 0.39, "charge": -0.66, "hydrogen_bonds_accepted": 1, "angle_from_the_leaving_atom": 177}, {"atoms": "Si2–H12", "group": "H", "length_ang": 1.485, "bond_order": 0.91, "charge": -0.16, "angle_from_the_leaving_atom": 86}], "other_changing_bonds": [{"atoms": "H4–H18", "length_ang": 1.094, "bond_order": 0.3}, {"atoms": "O6–H18", "length_ang": 1.153, "bond_order": 0.49}, {"atoms": "O6–H19", "length_ang": 1.035, "bond_order": 0.64}, {"atoms": "O7–H19", "length_ang": 1.525, "bond_order": 0.2}]}, "the products' complex"], "barrier_at_25_C_kJ_per_mol": {"ωB97M-V": 93.5, "PBE0-D3(BJ)": 90.5, "r²SCAN-D4": 79.9, "LC-ωPBE-D3(BJ)": 94.6, "ωB97M-V in C-PCM": 98.6}}, "net_reaction": {"about": "That bond's reaction with the neutral reagent, between separate molecules in the continuum with no explicit water, each at 1 mol/L but for water, which is pure. Against eight measured equilibria, ωB97M-V's net reactions are 28 kJ/mol (109%) too favourable for the four in which HF replaces a borate's OH, and 6 (47%) off on average for the rest. Against the NBS tables (Wagman et al., J. Phys. Chem. Ref. Data 11, Suppl. 2, 1982), ωB97M-V in SMD hydrates a lone HF 14 kJ/mol (43%) too weakly, and a water 4 kJ/mol (16%) too strongly, which by itself makes the side with HF too high.", "smiles": "F + [GeH3][SiH2][GeH3] >> F[SiH]([GeH3])[GeH3] + [H][H]", "free_energy_at_25_C_kJ_per_mol": {"ωB97M-V": -76.9, "PBE0-D3(BJ)": -67.0, "r²SCAN-D4": -81.6, "LC-ωPBE-D3(BJ)": -71.3, "CCSD(T)": -74.5, "ωB97M-V in C-PCM": -79.7}, "energy_without_thermal_terms_by_ωB97M-V_kJ_per_mol": -72.6}, "starts_in_the_search": 10381, "series": ["Si–H, with H or GeH₃ on the centre, in which what changes is the number of GeH₃ groups on the centre", "MH–H with two M′H₃ groups, in which what changes is the elements M and M′", "SiH(GeH₃)₂–H with each etchant"], "structures_ang": {"the separate cluster": ["Ge -1.961 -0.333 0.190", "Si 0.163 0.576 0.803", "Ge 1.845 -0.081 -0.761", "H -2.370 0.162 -1.212", "H -1.897 -1.874 0.157", "H -3.062 0.081 1.189", "H 0.534 0.108 2.167", "H 0.075 2.062 0.844", "H 1.973 -1.617 -0.805", "H 3.225 0.506 -0.394", "H 1.476 0.410 -2.177"], "the reactants' complex": ["Ge -0.437 -2.614 -0.570", "Si 1.085 -0.878 -1.190", "Ge -0.020 0.758 -2.542", "H 1.630 -0.232 0.031", "F 1.642 1.503 2.464", "O 0.245 2.608 0.830", "O -1.749 0.834 0.944", "O -0.182 -0.614 2.692", "H -0.661 -3.587 -1.747", "H 0.092 -3.425 0.633", "H -1.804 -2.016 -0.180", "H 2.230 -1.459 -1.943", "H -0.011 0.341 -4.027", "H -1.489 0.921 -2.101", "H 0.668 2.136 -2.422", "H 0.180 -1.446 2.348", "H 0.653 2.631 -0.051", "H -0.537 1.988 0.755", "H -1.267 0.197 1.527", "H -1.924 0.347 0.123", "H 0.567 0.015 2.673", "H 1.089 1.989 1.754"], "saddle 1": ["Ge 0.701 0.589 1.677", "Si -1.252 -0.549 0.884", "Ge -0.167 -2.805 1.116", "H -1.474 -0.780 -0.569", "F -2.120 1.143 0.618", "O 1.133 -0.871 -2.075", "O 1.063 1.727 -1.789", "O -1.170 2.506 -1.287", "H 1.971 0.093 0.944", "H 0.683 2.133 1.548", "H 0.925 0.268 3.176", "H -2.342 -0.865 1.844", "H -1.058 -4.028 0.707", "H 0.371 -3.236 2.522", "H 1.097 -3.003 0.206", "H 1.377 -1.347 -1.262", "H 0.242 -1.196 -2.285", "H 1.084 0.716 -1.861", "H -0.026 2.107 -1.516", "H 1.669 1.968 -1.067", "H -1.568 1.991 -0.510", "H -1.137 3.440 -1.020"], "intermediate 1": ["Ge -1.487 -0.928 -0.787", "Si -1.002 0.122 1.311", "Ge -1.761 2.374 0.431", "H -2.037 0.117 2.379", "F -0.358 -1.493 1.999", "O 1.805 1.480 -0.928", "O 2.148 -1.033 -1.228", "O 1.876 -2.244 0.912", "H -1.023 -2.401 -0.931", "H -3.014 -0.917 -1.048", "H -0.852 -0.148 -1.964", "H 0.338 0.705 1.597", "H -1.697 3.563 1.454", "H -3.208 2.528 -0.154", "H -0.884 2.932 -0.750", "H 1.847 -3.202 0.759", "H 1.923 1.721 0.005", "H 0.904 1.779 -1.144", "H 1.974 -0.024 -1.094", "H 1.492 -1.359 -1.870", "H 2.003 -1.565 -0.299", "H 1.012 -2.006 1.353"], "saddle 2": ["Ge -0.900 2.706 -0.163", "Si -1.969 0.583 -0.452", "Ge -0.780 -1.184 -1.545", "H -1.054 0.087 0.991", "F -2.933 1.055 -1.812", "O 1.016 -0.338 1.694", "O 1.309 -2.929 1.240", "O 2.583 0.917 -0.029", "H -0.643 3.057 1.321", "H -1.695 3.880 -0.786", "H 0.486 2.722 -0.860", "H -3.130 0.239 0.411", "H -0.974 -2.535 -0.810", "H 0.742 -0.909 -1.552", "H -1.204 -1.411 -3.017", "H 1.631 0.131 1.047", "H 2.652 0.339 -0.806", "H -0.078 -0.106 1.320", "H 1.114 -3.485 2.013", "H 1.143 -1.326 1.548", "H 2.053 1.672 -0.341", "H 0.628 -3.163 0.587"], "the products' complex": ["Ge 0.459 2.226 0.943", "Si -1.252 0.554 1.006", "Ge -1.577 -0.735 -0.984", "H -1.941 2.763 -1.738", "F -2.665 1.426 1.156", "O 0.971 -0.976 0.957", "O 0.331 -3.678 0.915", "O 2.638 -0.344 -1.114", "H 1.205 2.209 -0.406", "H 1.495 2.009 2.066", "H -0.157 3.632 1.121", "H -1.252 -0.249 2.251", "H -0.363 -0.621 -1.926", "H -1.799 -2.227 -0.661", "H -2.822 -0.229 -1.744", "H 2.359 0.549 -1.373", "H -0.482 -3.724 0.390", "H -1.214 2.583 -1.872", "H 1.593 -0.764 0.216", "H 1.471 -0.792 1.768", "H 0.557 -2.719 0.921", "H 2.446 -0.892 -1.892"], "saddle 3": ["Ge -0.174 -2.679 -2.057", "Si 0.226 -0.722 -0.746", "Ge -1.420 1.017 -0.855", "H -0.833 -1.462 0.400", "F 1.358 0.080 -1.847", "O -0.684 -0.561 2.453", "O 0.859 1.480 2.364", "O 1.950 2.204 -0.064", "H 0.469 -2.625 -3.463", "H 0.367 -3.948 -1.357", "H -1.693 -2.892 -2.253", "H 1.254 -0.772 0.324", "H -1.619 1.728 0.504", "H -1.104 2.116 -1.898", "H -2.793 0.410 -1.234", "H 1.856 1.552 -0.787", "H -1.574 -0.236 2.679", "H -0.761 -1.028 1.402", "H -0.061 0.264 2.410", "H 1.626 1.356 2.945", "H 1.517 3.005 -0.397", "H 1.236 1.712 1.477"]}, "run_times": ["search by a learned potential (OrbMol-v2) plus a model of solvation, 4 runs (11 to 22 atoms): 15 to 1,102 s each on 16 vCPUs (AMD EPYC, Intel Xeon).", "convergence of saddles, with the descents to their ends, by B3LYP-D4 in C-PCM water, in PySCF, 3 runs (22 atoms): 534 to 701 s each on 8 vCPUs (AMD EPYC).", "relaxation of the lowest candidates by B3LYP-D4 in C-PCM water, in PySCF, 3 runs (22 atoms): 258 to 368 s each on 8 vCPUs (AMD EPYC).", "vibrations by B3LYP-D4 in C-PCM water, in PySCF, 6 runs (22 atoms): 414 to 643 s each on 16 vCPUs (AMD EPYC).", "relaxation of the lowest candidates by B3LYP-D4 in C-PCM water, in PySCF, 5 runs (2 to 11 atoms): 12 to 117 s each on 4 vCPUs (AMD EPYC).", "vibrations by B3LYP-D4 in C-PCM water, in PySCF, 5 runs (2 to 11 atoms): 4 to 245 s each on 4 vCPUs (AMD EPYC).", "search by a learned potential (OrbMol-v2) plus a model of solvation, 2 runs (2 atoms): 11 to 13 s each on 4 vCPUs (AMD EPYC).", "def2-TZVPD single points in PySCF, in four functionals in SMD water, and in ωB97M-V also in C-PCM and a vacuum, 11 runs (2 to 22 atoms): 5 to 505 s each on 4 vCPUs (AMD EPYC, Intel Xeon).", "ωB97M-V/def2-QZVPPD single point in SMD water, in PySCF, 6 runs (22 atoms): 224 to 433 s each on 8 vCPUs (AMD EPYC, Intel Xeon).", "ωB97M-V/def2-QZVPPD single point in SMD water, in PySCF, 2 runs (11 atoms): 45 to 48 s each on 4 vCPUs (AMD EPYC, Intel Xeon)."]}